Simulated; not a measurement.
{"formula": "Sr2MnPd4Ge3", "space_group": "P-4m2", "property": "magnetic ground state among collinear orders", "method": {"name": "r²SCAN", "program": "dft", "known_error": "On metals of V to Ni other than oxides and halides in our tests, it told rightly whether a magnet has a net moment or is an antiferromagnet in 82 of 96, made strong magnets' net moments 14% too large on average, and gave moments to 13 of 22 that have no magnetic order. Its competing phases and elements may have used any of our builds. Put on one zero, their energies agreed within 0.13 meV per atom in nine of ten, but about one magnetic run in fifty ended in another state."}, "notes": ["The moments are spins alone, and a site's is that within a sphere whose radius is about 0.4 of its atom's shortest bond.", "Plain r²SCAN's moments in the antiferromagnetic metals that we tested were about right where the measured ones are large, but 1 to 2 μB too high where those are about 2 μB or less. Plain r²SCAN also gives moments, small or large, to many metals that have no magnetic order."], "caution": "Some of these results are doubtful; see the notes after them.", "structure": {"cell": {"a": 4.367, "c": 10.395}, "sites": [["Sr", "2g", 0, 0.5, 0.253], ["Mn", "1a", 0, 0, 0], ["Pd", "1c", 0.5, 0.5, 0.5], ["Pd", "1d", 0, 0, 0.5], ["Pd", "2g", 0, 0.5, 0.8663], ["Ge", "1b", 0.5, 0.5, 0], ["Ge", "2g", 0, 0.5, 0.624]], "relaxed_in": "r²SCAN", "starting_structure": "a calculated one from the Alexandria database"}, "values": {"magnetic_order": "antiferromagnetic", "kind_of_order_is_decided_in_this_method": true, "net_moment_μB_per_formula_unit": 0.0, "site_moments_μB": {"Mn": [4.1, -4.1]}, "list_of_orders": [{"order": "the ground state's order (spins opposed in all of the Mn–Mn pairs at 4.34 Å and all at 10.53 Å)", "energy_meV_per_magnetic_atom": -52}, {"order": "spins opposed in all of the Mn–Mn pairs at 4.34 Å and none at 10.53 Å", "energy_meV_per_magnetic_atom": -29}, {"order": "parallel spins", "energy_meV_per_magnetic_atom": 0}, {"order": "spins opposed in none of the Mn–Mn pairs at 4.34 Å and all at 10.53 Å", "energy_meV_per_magnetic_atom": 8.0}]}, "ground_state": {"method": "r²SCAN", "program": "dft", "energy_above_hull_meV_per_atom": 42}, "notes_on_the_results": {"notes": ["By their coarse meshes of k-points, the list's energies can be several meV off.", "Spins are opposed in all of the Mn–Mn pairs at 4.37 Å and in none at 6.18 Å. The spins form alternating (111) layers, 3.0 Å apart.", "This is the lowest state found from six collinear starts. The list's distances and energies, per Mn, are from rougher runs with fewer k-points, on the structure relaxed from parallel spins. With the two compared states relaxed and with the full k-points, this state lies 54 meV per Mn below parallel spins. The list leaves out further states, from +11.9 up."]}}